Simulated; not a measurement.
{"formula": "Sr8In2Al", "space_group": "Immm", "property": "relaxed structure and formation energy", "method": {"name": "r²SCAN", "program": "dft", "known_error": "On alloys and other crystals with few anions or none in our tests, it missed measured formation enthalpies by 0.05 eV per atom and volumes by 1.5% on average. Its competing phases and elements may have used any of our builds. Put on one zero, their energies agreed within 0.13 meV per atom in nine of ten, but about one magnetic run in fifty ended in another state."}, "notes": ["A learned potential took the relaxation's first steps, and DFT finished it. No distortion of lower symmetry was looked for, except any that an order of spins or orbitals brings, so the crystal may be unstable against one.", "The hull is built from a list of measured and predicted phases of these elements, in the same method. Most of those were relaxed by a learned potential and then loosely by DFT, which in a few left the potential's cell as it was.", "The states at the Fermi level are averaged over about 0.1 eV.", "A label such as Sr1 counts that element's sites, in the structure's order.", "The formation energy is relative to fcc Sr (ferromagnetic in r²SCAN, unlike the real metal; the moments lower that metal by about 8 meV per Sr atom), tetragonal In and fcc Al.", "Our list of phases has no other structure of this formula, so none was compared."], "caution": "Some of these results are doubtful; see the notes after them.", "values": {"formation_energy_eV_per_atom": -0.22, "energy_above_hull_meV_per_atom": 78, "cohesive_energy_eV_per_atom": 2.29, "band_gap_eV": 0.0, "states_at_fermi_level_per_eV_per_atom": 0.53, "unenhanced_sommerfeld_coefficient_mJ_per_K2_per_mol_of_atoms": 1.24, "density_g_per_cm3": 3.63, "volume_Å3_per_atom": 39.83, "magnetic_order": "none", "dimensions_of_bonding": 3, "is_polar": false, "nearest_neighbours_Å": {"Sr–Al": 3.35, "Sr–In": 3.6, "Sr–Sr": 3.63}, "neighbours": {"Sr1": "2 Al at 3.61 Å, 8 Sr at 3.91 to 4.19 Å and 2 In at 3.91 Å", "Sr2": "8 Sr (2 at 3.63, 4 at 3.76 and 2 at 4.07 Å) and 4 In (2 at 3.72 and 2 at 4.07 Å)", "Sr3": "1 Al at 3.35 Å, 3 In (2 at 3.60 and 1 at 3.86 Å) and 6 Sr at 3.63 to 3.91 Å", "In": "12 Sr at 3.60 to 4.07 Å [anticuboctahedron]", "Al": "8 Sr (4 at 3.35 and 4 at 3.61 Å) [cube]"}, "lowest_mixture_of_other_formulas": [{"formula": "Sr28In11", "space_group": "Imm2", "share_of_atoms": 0.645, "formation_energy_eV_per_atom": -0.388, "structure_is_from": "the Materials Project"}, {"formula": "Sr8Al7", "space_group": "P2_13", "share_of_atoms": 0.195, "formation_energy_eV_per_atom": -0.244, "structure_is_from": "the Materials Project"}, {"formula": "Sr", "share_of_atoms": 0.161}], "energy_above_that_mixture_meV_per_atom": 78}, "structure": {"cell": {"a": 5.889, "b": 8.131, "c": 18.301}, "sites": [["Sr", "4g", 0, 0.2574, 0], ["Sr", "4i", 0, 0, 0.1909], ["Sr", "8l", 0, 0.2352, 0.3595], ["In", "4j", 0.5, 0, 0.3155], ["Al", "2b", 0, 0.5, 0.5]], "relaxed_in": "r²SCAN", "before_relaxation": {"source": "a calculated one from the Alexandria database", "space_group": "Immm", "cell": {"a": 5.714, "b": 9.173, "c": 16.826}, "sites": [["Sr", "4g", 0, 0.3069, 0], ["Sr", "4i", 0, 0, 0.1438], ["Sr", "8l", 0, 0.2225, 0.3415], ["In", "4j", 0.5, 0, 0.3129], ["Al", "2b", 0, 0.5, 0.5]]}}, "notes_on_the_results": {"notes": ["The crystal's relaxation moved far from the starting structure.", "No moments survive from a start with parallel spins."]}, "run_times": {"relaxation_and_ground_state": ["The learned potential PET-MAD, first guess at the structure, which DFT may not use (11 atoms): 12 s on 4 vCPUs (AMD EPYC).", "r²SCAN single point, 3 runs (11 atoms): from 11 s (72 k-points, light settings) to 35 s (24 k-points, spin-polarised) on 4 vCPUs (AMD EPYC), summing to 69 s.", "r²SCAN relaxation, 3 runs (11 atoms): from 8 s (192 k-points, 2 steps) to 21 s (96 k-points, 10 steps) on 16 vCPUs (AMD EPYC), summing to 44 s.", "r²SCAN single point with band energies (11 atoms, 120 k-points, bands at 108 k-points): 18 s on 16 vCPUs (AMD EPYC).", "Together these used 22 vCPU-minutes."]}}